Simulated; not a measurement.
{"formula": "Mo2(PO4)3", "space_group": "P-1", "property": "Bader charges", "method": {"name": "r²SCAN+U (U = 2.7 eV on Mo), with Bader's analysis of the density", "program": "our DFT code", "known_error": "In our tests on over 100 crystals, our DFT code's and VASP's mean charges of an element differed by 0.01 e in the median, and by about 0.3 e at most, in perchlorates, where our DFT code's match a calculation with all the electrons."}, "notes": ["Sites are numbered by element in the order of the structure's list, and are given only where an element's atoms differ by 0.05 e or more.", "A Bader charge is not an oxidation state: in a salt it's usually smaller, and in an alloy it also counts how the atoms share the space.", "Our own script averages the atoms' charges, and gives any maximum of the density on a bond between two like atoms of a non-metal or metalloid to those atoms.", "The remaining notes are on the crystal's structure and ground state.", "The gap in r²SCAN+U may be too narrow, but a U on Mo or W can also open a gap in a crystal that is really a metal.", "r²SCAN+U can choose the wrong magnetic order, or give one to a crystal that really has none."], "caution": "The crystal's structure or ground state is in some doubt; see the notes after the results.", "values": {"mean_charges_e": {"Mo": 2.71, "P": 3.92, "O": -1.43}, "charges_of_unlike_sites_e": {"Mo1": 2.85, "Mo2": 2.57, "O1": -1.36, "O2": -1.41, "O3": -1.4, "O4": -1.47, "O5": -1.45, "O6": -1.48, "O7": -1.45, "O8": -1.33, "O9": -1.45, "O10": -1.43, "O11": -1.46, "O12": -1.48}, "mean_basin_volumes_Å3": {"Mo": 9.9, "P": 2.8, "O": 16.1}}, "structure": {"cell": {"a": 8.53, "b": 8.566, "c": 8.849, "alpha": 61.55, "beta": 61.86, "gamma": 60.67}, "sites": [["Mo", "2i", 0.1365, 0.1418, 0.0763], ["Mo", "2i", 0.361, 0.3588, 0.431], ["P", "2i", 0.0346, 0.7492, 0.2507], ["P", "2i", 0.2453, 0.539, 0.7455], ["P", "2i", 0.471, 0.0255, 0.2499], ["O", "2i", 0.0001, 0.1905, 0.9314], ["O", "2i", 0.0813, 0.9071, 0.2379], ["O", "2i", 0.0972, 0.7311, 0.7657], ["O", "2i", 0.1511, 0.2546, 0.5982], ["O", "2i", 0.1893, 0.3806, 0.9137], ["O", "2i", 0.1935, 0.5623, 0.2667], ["O", "2i", 0.248, 0.5297, 0.5759], ["O", "2i", 0.2847, 0.0965, 0.2055], ["O", "2i", 0.3671, 0.9913, 0.925], ["O", "2i", 0.4368, 0.5284, 0.7296], ["O", "2i", 0.462, 0.1771, 0.2999], ["O", "2i", 0.476, 0.8401, 0.401]], "relaxed_in": "r²SCAN+U (U = 2.7 eV on Mo)", "starting_structure": "a calculated one from the Alexandria database"}, "ground_state": {"method": "r²SCAN+U", "program": "our DFT code", "energy_above_hull_meV_per_atom": 14, "magnetic_order": "antiferromagnetic"}, "notes_on_the_results": {"notes": ["The basins leave out 6% of the cell, where the density is under 0.001 electrons per bohr³.", "The remaining notes are on the crystal's structure and ground state.", "Another structure of this formula, one from the Materials Project in space group P2_1/c, lies 14 meV per atom below the crystal."]}, "run_times": {"this_property": ["Our DFT code, r²SCAN+U single point with Bader charges (34 atoms, 120 k-points, spin-polarised): 4.2 min on 16 vCPUs (AMD EPYC)."]}}